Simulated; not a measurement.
{"formula": "ScPSe3S", "space_group": "P-1", "property": "spin–orbit splittings at the band edges", "method": {"name": "r²SCAN with spin–orbit coupling", "program": "dft", "known_error": "In our tests on 11 semiconductors with no atom heavier than tellurium, r²SCAN's split-off energies were typically 5% under the measured ones (in Carrier and Wei, arXiv:cond-mat/0403409), while its gaps are usually too narrow, and its spin splittings have had only one test against measurement (Sakano et al., arXiv:1205.3005)."}, "notes": ["The bands, and so the gap, were made self-consistent with spin–orbit coupling, with no atom moved.", "The crystal has an inversion, which with time reversal keeps every level twofold, so no band's spins are split.", "Coordinates of k are in the reciprocal axes of the conventional cell.", "The remaining notes are on the crystal's structure and ground state.", "The gap in r²SCAN+rVV10 is typically 20 to 30% too narrow, by our tests."], "values": {"r²SCAN_gap_without_the_coupling_eV": 1.33, "r²SCAN_gap_with_the_coupling_eV": 1.32, "valence_top_at": "near k = (−0.4, 0.04, 0.12)", "conduction_bottom_at": "near k = (0.09, 0.04, 0.29)", "valence_spin_splitting_meV": 0, "valence_spin_splitting_coefficient_α_eV_Å": 0, "conduction_spin_splitting_meV": 0, "conduction_spin_splitting_coefficient_α_eV_Å": 0}, "structure": {"cell": {"a": 6.38, "b": 6.663, "c": 6.867, "alpha": 86.74, "beta": 88.55, "gamma": 82.92}, "sites": [["Sc", "2i", 0.2025, 0.1953, 0.0612], ["P", "2i", 0.3036, 0.7622, 0.8062], ["Se", "2i", 0.1013, 0.5218, 0.7656], ["Se", "2i", 0.3986, 0.7786, 0.113], ["Se", "2i", 0.4156, 0.2591, 0.3787], ["S", "2i", 0.0843, 0.0142, 0.753]], "relaxed_in": "r²SCAN+rVV10", "starting_structure": "a calculated one from the Open Quantum Materials Database"}, "ground_state": {"method": "r²SCAN+rVV10", "program": "dft", "energy_above_hull_meV_per_atom": 1, "magnetic_order": "none"}, "notes_on_the_results": {"notes": ["Without the coupling, neither edge is a threefold level that lies clear of the other bands, so no split-off energy is given."]}, "run_times": {"this_property": ["r²SCAN single point (12 atoms, 36 k-points): 10 s on 4 vCPUs (AMD EPYC).", "r²SCAN single point (12 atoms, 144 k-points): 12 s on 16 vCPUs (AMD EPYC).", "r²SCAN single point with band energies, 3 runs (12 atoms, 36 k-points): from 7 s (bands at 67 k-points) to 16 s (bands at 148 k-points) on 16 vCPUs (AMD EPYC), summing to 31 s.", "r²SCAN+SOC single point with band energies (12 atoms, 36 k-points, with a search for the band edges over many further k-points): 17 s on 16 vCPUs (AMD EPYC).", "Together these used 17 vCPU-minutes."]}}